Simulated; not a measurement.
{"material": "amorphous In₆₂Sn₃₈ oxide", "family": "amorphous oxide semiconductors", "design": {"base": "Sn", "second": "In", "second_percent": 62, "third": null, "third_percent": 0, "fourth": null, "fourth_percent": 0}, "nominal_atomic_percent": {"In": 23.05, "O": 62.83, "Sn": 14.13}, "method": "One cell of this glass, which learned potentials quenched from the melt and DFT then relaxed. One cell's values scatter about the glass's. Springs kept the hot anions from pairing. So fast a quench leaves more disorder than a real glass has, and the composition may really crystallise or unmix. VASP then calculated the cells in r²SCAN+rVV10 at one k-point, without spin. A cell counts as relaxed if no force is over 0.15 eV/Å. A learned potential proposes how the ions follow a strain or a field, and directions in which it slides are pinned. That can leave one cell's modulus a fifth too high. The moduli are Voigt's averages, an upper bound. Neighbours are counted within 1.32 times the cation's usual distance to its three nearest anions, and their means are over the cations. The mean bond length averages each kind of bond's median. The formation energy is from the elements' crystals and molecules, whose runs had their own cutoff and k-meshes, with no correction. The electrons' responses are plain r²SCAN's. ε∞ is from our DFT code, by perturbation theory on a 3×3×3 mesh, with the cells as VASP had relaxed them. The ions' part of κ is VASP's, with Born charges from a finite field at one k-point. The spectrum is VASP's, of independent electrons on a 3×3×3 mesh, with the empty bands raised by HSE06's shift. Tauc's line is fitted where α is 30,000 to 200,000 per cm, and no gap is given where it ends well below the cells' lowest transitions. The index is at 633 nm, from our DFT code's ε∞, with that spectrum's dispersion.", "check_against_measurements": {"summary": "Against measurements on dense films and bulk glasses of oxides and oxynitrides, this method's mean error, and its root-mean-square error in a change, were: density 1% low and 5% (45 cases); Young's modulus 18% low and 21% (29 cases); index 1% high and 3% (34 cases); dielectric constant κ 3% low and 37% (76 cases); Tauc gap 13% low and 23% (31 cases, and 1 with no value). Over amorphous materials of all sorts, they were 1% high and 2% for 50 bond lengths, and 1% high and 13% for 53 coordination numbers. No formation energy or thermal conductivity was compared. Those cases had ε∞ from VASP's finite field at one k-point, so the index and κ with our DFT code's ε∞ haven't been compared with measurements.", "properties": {"density": {"bar": "met", "least_change_taken_as_resolved": "12%"}, "Young's modulus": {"bar": "missed, with an error in a change of 21% (23% among films), against a bar of 11% and 64% for predicting no change", "least_change_taken_as_resolved": "26%"}, "refractive index": {"bar": "missed, with an error in a change of 4.1% among films, against a bar of 3.5% and 19% for predicting no change", "least_change_taken_as_resolved": "7%"}, "dielectric constant κ": {"bar": "missed, with an error in a change of 37% (45% among films), against a bar of 15% and 90% for predicting no change", "least_change_taken_as_resolved": "57%"}, "mean bond length": {"bar": "missed, with an error in a change of 2.7% among films, against a bar of 2% and 22% for predicting no change", "least_change_taken_as_resolved": "4%"}, "mean coordination number": {"bar": "missed, with an error in a change of 13% (15% among films), against a bar of 10% and 69% for predicting no change", "least_change_taken_as_resolved": "17%"}}}, "atoms_in_the_cell": {"In": 22, "O": 61, "Sn": 14}, "density_g_per_cm3": 6.885, "youngs_modulus_gpa": 136.043, "mean_coordination": 5.778, "mean_bond_length_angstrom": 2.123, "formation_energy_ev_per_atom": -1.801, "static_dielectric_constant": 15.742, "refractive_index": 2.188, "bulk_modulus_gpa": 132.675, "shear_modulus_gpa": 51.178, "electronic_dielectric_constant": 4.484, "hse06_gap_between_levels_at_gamma_ev": 2.115, "failures": [], "structure_from_the_learned_potential": {"cubic_cell_side_angstrom": 10.767, "positions_angstrom": {"In": [[2.342, 3.252, 3.31], [1.691, 7.726, 4.617], [1.493, 9.776, 8.604], [7.681, 10.501, 2.576], [7.228, 2.246, 10.564], [1.527, 2.729, 9.933], [9.588, 4.969, 9.697], [8.804, 2.532, 4.813], [4.322, 4.252, 0.643], [9.335, 7.423, 7.968], [5.455, 2.395, 3.152], [3.908, 4.561, 6.009], [7.458, 5.113, 1.897], [9.409, 5.737, 4.34], [0.646, 0.092, 3.203], [2.204, 1.648, 6.231], [3.918, 10.481, 3.825], [4.021, 0.491, 0.816], [9.024, 8.073, 1.02], [4.071, 9.192, 6.816], [1.082, 5.671, 1.552], [2.605, 6.274, 9.072]], "O": [[3.068, 5.104, 2.185], [8.552, 1.283, 1.12], [5.956, 3.055, 9.073], [10.721, 8.929, 7.435], [3.816, 2.697, 7.175], [4.744, 4.197, 4.043], [2.932, 4.297, 9.951], [0.227, 9.345, 4.558], [4.064, 7.889, 2.224], [3.042, 0.16, 7.606], [5.668, 5.985, 1.433], [8.513, 3.965, 3.256], [6.11, 3.333, 1.338], [7.246, 1.375, 3.856], [2.484, 5.428, 7.255], [0.451, 6.223, 5.209], [4.701, 1.389, 4.914], [8.078, 9.127, 7.338], [0.979, 9.568, 10.645], [5.408, 0.248, 2.355], [7.66, 5.75, 8.5], [0.79, 3.031, 7.861], [9.712, 4.09, 5.801], [1.212, 7.556, 2.542], [8.857, 3.448, 8.373], [2.006, 3.642, 5.35], [0.213, 0.787, 6.438], [5.516, 5.168, 7.186], [7.049, 8.695, 1.586], [5.821, 0.157, 7.548], [3.905, 9.251, 0.047], [3.423, 6.47, 4.882], [8.523, 6.943, 5.868], [8.222, 9.492, 4.498], [5.83, 0.562, 10.119], [9.342, 6.969, 10.112], [0.469, 4.137, 2.833], [6.399, 6.701, 3.953], [2.466, 10.266, 2.183], [8.524, 0.844, 6.251], [6.932, 2.846, 6.016], [2.176, 1.236, 4.142], [6.398, 8.368, 9.587], [8.521, 3.917, 0.465], [8.81, 9.603, 10.205], [3.197, 1.469, 9.978], [8.285, 1.092, 8.989], [9.805, 9.857, 1.948], [0.522, 1.615, 1.023], [5.641, 7.842, 6.858], [10.06, 1.657, 3.432], [9.146, 6.388, 2.29], [4.642, 6.477, 9.928], [2.84, 8.218, 8.203], [0.293, 4.147, 0.181], [2.896, 9.312, 5.144], [0.27, 0.877, 9.234], [5.664, 9.699, 5.105], [1.752, 6.919, 0.036], [10.708, 5.83, 8.124], [3.641, 2.417, 1.864]], "Sn": [[9.906, 2.947, 1.816], [6.463, 0.776, 5.688], [9.86, 1.773, 7.825], [7.055, 3.961, 7.623], [10.157, 0.122, 0.173], [2.279, 8.539, 1.118], [4.588, 1.51, 8.547], [7.262, 10.122, 8.974], [4.543, 6.174, 3.296], [5.394, 7.973, 0.631], [9.702, 9.889, 5.958], [0.721, 4.74, 6.599], [6.959, 8.075, 5.286], [5.915, 6.728, 8.438]]}}, "structure_relaxed_by_dft": {"cubic_cell_side_angstrom": 10.759, "positions_angstrom": {"In": [[2.328, 3.232, 3.296], [1.686, 7.716, 4.621], [1.5, 9.771, 8.605], [7.673, 10.49, 2.58], [7.22, 2.247, 10.558], [1.523, 2.723, 9.925], [9.593, 4.963, 9.698], [8.787, 2.531, 4.808], [4.314, 4.26, 0.628], [9.328, 7.42, 7.972], [5.453, 2.397, 3.136], [3.907, 4.552, 5.994], [7.456, 5.107, 1.894], [9.396, 5.728, 4.345], [0.645, 0.089, 3.193], [2.207, 1.637, 6.213], [3.924, 10.462, 3.813], [4.019, 0.494, 0.81], [9.027, 8.064, 1.027], [4.069, 9.186, 6.812], [1.069, 5.674, 1.568], [2.591, 6.262, 9.058]], "O": [[3.063, 5.098, 2.181], [8.546, 1.282, 1.118], [5.944, 3.057, 9.067], [10.718, 8.922, 7.435], [3.817, 2.692, 7.161], [4.773, 4.203, 4.032], [2.93, 4.281, 9.926], [0.238, 9.341, 4.566], [4.064, 7.891, 2.231], [3.04, 0.159, 7.595], [5.674, 5.989, 1.423], [8.497, 3.958, 3.257], [6.106, 3.338, 1.328], [7.237, 1.373, 3.854], [2.488, 5.425, 7.239], [0.451, 6.208, 5.2], [4.686, 1.397, 4.9], [8.069, 9.123, 7.332], [0.97, 9.555, 10.64], [5.412, 0.242, 2.345], [7.645, 5.758, 8.511], [0.782, 3.028, 7.856], [9.697, 4.083, 5.804], [1.2, 7.561, 2.545], [8.847, 3.451, 8.373], [2.005, 3.634, 5.337], [0.215, 0.785, 6.437], [5.507, 5.166, 7.178], [7.045, 8.693, 1.573], [5.813, 0.162, 7.541], [3.9, 9.244, 0.039], [3.423, 6.462, 4.877], [8.513, 6.93, 5.877], [8.233, 9.475, 4.489], [5.821, 0.564, 10.114], [9.352, 6.963, 10.113], [0.458, 4.132, 2.843], [6.398, 6.704, 3.95], [2.468, 10.262, 2.174], [8.515, 0.845, 6.249], [6.918, 2.845, 6.023], [2.177, 1.225, 4.129], [6.385, 8.364, 9.576], [8.517, 3.912, 0.467], [8.798, 9.595, 10.196], [3.175, 1.445, 9.956], [8.271, 1.098, 8.978], [9.795, 9.846, 1.954], [0.528, 1.607, 1.035], [5.638, 7.838, 6.843], [10.051, 1.653, 3.439], [9.15, 6.375, 2.293], [4.633, 6.461, 9.925], [2.842, 8.208, 8.197], [0.302, 4.141, 0.194], [2.909, 9.292, 5.134], [0.253, 0.885, 9.232], [5.676, 9.703, 5.088], [1.771, 6.904, 0.047], [10.707, 5.825, 8.122], [3.638, 2.418, 1.844]], "Sn": [[9.897, 2.939, 1.82], [6.445, 0.789, 5.687], [9.845, 1.777, 7.816], [7.048, 3.969, 7.624], [10.144, 0.12, 0.176], [2.274, 8.534, 1.118], [4.577, 1.51, 8.539], [7.253, 10.117, 8.968], [4.543, 6.168, 3.292], [5.387, 7.971, 0.63], [9.701, 9.884, 5.957], [0.722, 4.733, 6.595], [6.963, 8.076, 5.28], [5.896, 6.727, 8.427]]}}, "run_times": ["r²SCAN response to a field in our DFT code, 4 runs (97 to 102 atoms): 27 to 32 s each on one H100."]}